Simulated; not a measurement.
{"title": "A matched pair for the selective deposition of Ru: Ru(PhEt)(Et-chd), with SiMe₂(NMe₂)₂ as the inhibitor, on TiN(100) and on SiO₂", "precursor": "Ru(PhEt)(Et-chd) [(1-ethyl-1,4-cyclohexadiene)(ethylbenzene)ruthenium]", "inhibitor": "SiMe₂(NMe₂)₂ [bis(dimethylamino)dimethylsilane]", "co-reactant": "H₂ [hydrogen]", "series": ["Selective deposition: each precursor, after SiMe₂(NMe₂)₂ [bis(dimethylamino)dimethylsilane], on two surfaces. The first is bare TiN(100), and the second is amorphous SiO₂ with 4.1 OH per nm²", "Selective deposition: Ru(PhEt)(Et-chd) [(1-ethyl-1,4-cyclohexadiene)(ethylbenzene)ruthenium], after each inhibitor, on two surfaces. The first is bare TiN(100), and the second is amorphous SiO₂ with 4.1 OH per nm²"], "method": "Plane-wave PAW DFT, on periodic slabs. Learned potentials quenched any glass and proposed the poses and paths, and r²SCAN+rVV10 refined the lowest, so it gives the structures, bond lengths and charges. The other functionals' energies are single points on those structures, with hybrids only where the slab has a gap. A lower pose or path may exist, and only a few sorts of first reaction were searched. On a layer those were up to three sorts at what is left of the surface, and one attack on the inhibitor.", "known_errors": "Such calculations failed our test of whether they predict a measured selectivity. A kinetic rule, which we fixed beforehand, turned their energies into a call of growth on one surface, on the other, or with no selectivity. It was right for 22 of 50 published cases (44%), where always saying “no selectivity” is right for 25. Of the 25 selective cases it got 6 and had 3 backwards, and it called 9 of the other 25 selective. Where all the functionals agreed it was right for 19 of 38. On 24 further cases it got 11, as does that same guess. This tests the slabs, the energies and that rule together, and says nothing of any one energy's accuracy. The simpler comparisons of rates that are given here weren't tested themselves, and neither they nor the methods' agreement should be read as a forecast of whether or where a film grows. Each surface is one small, ideal patch, which is taken to stay as it is. A rate is that of the most reactive site that was found, however scarce, so a face with few such sites can seem as reactive as one with many. Steps, grain boundaries, dirt, later reactions, the precursor's decomposition in the gas and the growth of nuclei are left out, so a ratio of first steps' rates isn't a film's selectivity. This method's transition states missed our check against measurements: r²SCAN+rVV10 put 18 of 19, mostly of small molecules on silicon and metals, lower against the gas than experiments do, and was off by 0.38 eV on average (76% of their mean size, or 3.7 decades in a rate at 250 °C), and rev-vdW-DF2 by 0.30 eV (59%). A second check judged r²SCAN+rVV10's mean errors by pass marks that we fixed beforehand. Its measurements are mostly of small molecules, and its desorptions mostly of weakly bound ones, near 200 K. The 55 free-energy barriers to desorption from metals were 22% off, mostly too high, which passes, but is no better than guessing one value for all (rev-vdW-DF2 was 30% off, mostly too low, and misses). Without Au and Ag r²SCAN+rVV10's error is 32%, which would miss. The 31 on bare oxides and graphite were 18% off, which passes (rev-vdW-DF2 was 29% off, and misses). The 20 prefactors of desorption were 1.5 decades off, mostly too high, which only just passes, but is no better than guessing one value for all. The 16 free-energy barriers to a first reaction on metals were 26% off, mostly too low, which misses (rev-vdW-DF2 was 26% off, mostly too low, and misses). The 14 free-energy barriers to a layer's decomposition on metals were 51% off, mostly too high, which misses, and is no better than guessing one value for all (rev-vdW-DF2 was 50% off, and misses). The worst was four times too high, in a perfect layer that left its fragments no free site, and 3 more layers gave no value. The 10 chances that a precursor reacts at a collision were 4.2 decades off, too high in 8, which misses, and is no better than guessing one value for all (rev-vdW-DF2 was 4.0 decades off, too high in 8, and misses). About half of those references are our estimates from the dose that saturates a face, whereas the calculation is for its best site. The 12 chances that H₂ or CH₄ reacts at a collision with a metal were 1.6 decades off, too high in 12, which passes (rev-vdW-DF2 was 1.0 decades off, too high in 10, and passes). The 43 full layers' densities were 27% off, which misses. On metals the outcome was right for 42 of 43 molecules that react on heating, and 18 of 27 that leave whole, which misses. Another 5 of its slowest cases hadn't ended. No rate was checked for a precursor of Mo, Ru or Hf, on a native oxide, or for any precursor on a layer. The SiO₂ slab isn't in its lowest form. The values here count from the slab as it was prepared, unless they say otherwise.", "definitions": "Energies are electronic ones, in eV, with no zero-point term. A binding energy, a top and a reaction energy count from the surface and the molecule apart, and are negative where they lie lower. A reaction's top is its highest saddle, or what stands in for one, and its products may lie higher still. Its barrier is that top above the whole molecule's bound state, as it's given. No barrier was searched between that state and the gas or a path's start, so the desorption barrier is taken as the binding's size. A reaction's values are those of the site where its path was followed, and its product may lie lower at another. A table of the fastest reaction's rates takes each method's own fastest at each temperature. But on a layer each reaction's way in from the gas was followed too, and gives the top where it's the harder step. A layer's loss counts from the intact layer, with any co-reactant apart. It's that of one of the better-held molecules, so a weaker one may go sooner, and the last ones later. A method that has no value for it is given r²SCAN+rVV10's in the fates. Those and the uptakes are a freshly dosed layer's, before any co-reactant. A star marks what is bound to the surface, and ·H a molecule or ligand that has taken up a hydrogen.", "rates": {"about": "Rates are by transition-state theory, from each named method's energies on r²SCAN+rVV10's structures, with a value for each temperature. The spread is the range of the methods' logarithms. rev-vdW-DF2 and optB88-vdW are close kin, so their agreement shows little. Gases are ideal, with their translation, rigid rotation, symmetry number and spin. Calculated vibrations are r²SCAN+rVV10's harmonic ones, of the whole molecule and of the surface's light atoms that it engages. A small imaginary one counts as real, and any under 50 cm⁻¹ is raised to that. Estimated vibrations come from a rule of ours, which turns a gas's rigid motions into soft vibrations and is fitted to calculated ones, so their prefactors are only typical ones. On 919 calculated states, most of them outside that fit, it misses the free energy's thermal part by 12% on average (about 13-fold in a rate at 280 °C), and by far more with bulky ligands, so it's shifted to match a like calculated state where there is one. For a bulky precursor that is bonded or reacting on an insulator's layer, that shift instead comes from fits of ours to how tightly its structure is held, made on about 4,000 calculated states. With each face left out in turn, they miss those states' thermal part by 5% on average (about threefold in a rate at 250 °C). They're less sure in the most crowded states, and at a top that is no saddle. On a conductor's layer the same fits are used, and are less sure, since they were made on insulators. They're corrected there by half of their mean miss on the clean face, for that precursor or else for others. Every site is taken to cover 0.2 nm², to match the calculated one, to ignore its neighbours and to trap each molecule that strikes it while it's empty. Desorption follows from that by detailed balance. “At once” marks a constant over kT/h, about 10¹³ s⁻¹, where this theory fails and no spread is given. A reaction's rate is how fast an unreacted site is converted for good, if that were its only reaction. A product can fall back until its by-product leaves, or until a further step uses it up, which is assumed to take a second. Only the time that a site spends unreacted is counted, so a rate can exceed that step's. A layer's group that leaves as a molecule counts as lost only once it's in the gas. An H atom that splits off an arriving molecule on a metal is assumed not to return. The rate includes the wait for a molecule, so it can't exceed the collisions, and methods that all reach that limit may still differ on the barrier. Tunnelling, other conformers and a weakly bound molecule's free gliding are left out, so the spread isn't the whole error. These are single steps on an ideal face, and not rates of growth.", "celsius": [150, 250, 350], "pressures_Pa": {"precursor": 10, "inhibitor": 100, "co-reactant": 100}}, "surfaces": {"TiN(100)": {"is": "bare TiN(100)", "work_function_eV": {"r²SCAN+rVV10": 2.79}}, "SiO₂": {"is": "amorphous SiO₂ with 4.1 OH per nm²", "note": "This is one patch of 1.5 nm² of one glass, whose sites differ from each other and from other patches'. It has strained small rings, and hollows about 5 Å deep.", "its_form_here": "These are the values of another form of the surface, 0.02 eV below the prepared one in r²SCAN+rVV10, to which it relaxed once a molecule was taken off.", "slab's_band_edges_from_the_vacuum_eV": {"r²SCAN+rVV10": {"highest_filled": -7.92, "lowest_empty": -1.73}, "HSE06-D3(BJ)": {"highest_filled": -8.86, "lowest_empty": -1.54}}}}, "precursor_on_the_clean_surfaces": {"TiN(100)": {"cell": "1.16 nm², 104 atoms before the gas, 3×3 k-points and 510 eV", "doubts": ["Some of these results are doubtful; see the notes after them."], "whole_molecule": {"shortest_distances_Å": {"its H to the face's Ti": 2.38}, "its_most_stretched_bond": "Ru–C, by 4%", "bader_charge_of_the_bound_molecule_e": -0.11, "binding_energy_eV": {"r²SCAN+rVV10": -1.24, "rev-vdW-DF2": -1.01, "optB88-vdW": -1.31, "spread": "0.30 eV (24%)"}, "vibrations": "calculated", "desorption": {"log10_prefactor_per_second_at_250_C": 18.2, "log10_rate_constant_per_second": {"r²SCAN+rVV10": [4.2, 6.9, 8.7], "rev-vdW-DF2": [7.0, 9.2, 10.6], "optB88-vdW": [3.4, 6.2, 8.1], "spread": [3.6, 3.0, 2.5]}}}, "fastest_reaction_by_r²SCAN+rVV10_at_250_C": {"equation": "Ru(PhEt)(Et-chd) → Ru(PhEt)* + Et-chd*", "doubts": ["Some of these results are doubtful; see the notes after them."], "sort": "scission of its Ru–Et-chd bond", "lengths_at_its_top_Å": {"Ru–C, parting": 2.12}, "bader_charge_of_the_gas's_atoms_at_its_end_e": -0.46, "reaction_energy_eV": {"r²SCAN+rVV10": -2.43, "rev-vdW-DF2": -2.07, "optB88-vdW": -2.49, "spread": "0.42 eV (17%)"}, "vibrations": "calculated", "log10_prefactor_per_second_at_250_C": 13.0, "notes_on_the_results": {"doubts": ["Another proposed path, which might be lower, came to nothing in DFT.", "Its saddle is very loose, or another motion's.", "On its path the molecule comes near its periodic image, so the values include that contact.", "Its reaction energy is that of a lower form of the product, to which no way was calculated."]}}, "other_reactions": [{"equation": "Ru(PhEt)(Et-chd) → Ru(Et-chd)* + PhEt*", "notes_on_the_results": {"doubts": ["No path was found."]}}], "notes_on_the_results": {"doubts": ["The bound molecule comes within 2.4 Å of its periodic image, so its energy includes that contact.", "The lowest pose, at -1.90 eV in r²SCAN+rVV10, has one of the molecule's own bonds open. It isn't taken as the bound molecule, as a reaction's path opens such a bond on its way. That can be easy, and a molecule that settles in that pose is held more firmly, and may face higher barriers, than is given.", "No result was reached for scission of its Ru–PhEt bond, which might be fast."]}}}, "inhibitor_on_the_clean_surfaces": {"TiN(100)": {"cell": "1.16 nm², 104 atoms before the gas, 3×3 k-points and 510 eV", "whole_molecule": {"shortest_distances_Å": {"its N to the face's Ti": 2.5}, "its_most_stretched_bond": "Si–N, by 4%", "bader_charge_of_the_bound_molecule_e": -0.07, "binding_energy_eV": {"r²SCAN+rVV10": -1.43, "rev-vdW-DF2": -1.17, "optB88-vdW": -1.4, "spread": "0.26 eV (18%)"}, "vibrations": "calculated", "desorption": {"log10_prefactor_per_second_at_250_C": 20.5, "log10_rate_constant_per_second": {"r²SCAN+rVV10": [4.8, 7.8, 9.8], "rev-vdW-DF2": [7.9, 10.3, 11.9], "optB88-vdW": [5.2, 8.2, 10.1], "spread": [3.1, 2.5, 2.1]}}}, "fastest_reaction_by_r²SCAN+rVV10_at_250_C": {"equation": "SiMe₂(NMe₂)₂ → SiMe₂(NMe₂)* + NMe₂*", "doubts": ["Some of these results are doubtful; see the notes after them."], "sort": "scission of its Si–NMe₂ bond", "lengths_at_its_top_Å": {"Si–N, parting": 2.28}, "bader_charge_of_the_gas's_atoms_at_its_end_e": 0.17, "reaction_energy_eV": {"r²SCAN+rVV10": -1.52, "rev-vdW-DF2": -1.19, "optB88-vdW": -1.42, "spread": "0.33 eV (22%)"}, "vibrations": "calculated", "log10_prefactor_per_second_at_250_C": 11.1, "notes_on_the_results": {"doubts": ["Its reaction energy is that of a lower form of the product, to which no way was calculated."]}}, "other_reactions": [{"equation": "SiMe₂(NMe₂)₂ → C₆H₁₇N₂Si* + H*, by C–H scission, with the H going to the face's N", "r²SCAN+rVV10": {"reaction_energy_eV": -0.26}, "notes_on_the_results": {"doubts": ["At 250 °C its product mostly falls back."]}}, {"equation": "SiMe₂(NMe₂)₂ → C₆H₁₇N₂Si* + H*, by C–H scission, on the face's metal atoms", "r²SCAN+rVV10": {"reaction_energy_eV": -1.25}}]}, "SiO₂": {"cell": "1.45 nm², 101 atoms before the gas, 1×1 k-points and 540 eV", "whole_molecule": {"shortest_distances_Å": {"its N to the face's H": 1.6}, "bader_charge_of_the_bound_molecule_e": 0.17, "binding_energy_eV": {"r²SCAN+rVV10": -1.3, "rev-vdW-DF2": -1.23, "optB88-vdW": -1.45, "HSE06-D3(BJ)": -1.28, "ωB97M-V": -1.21, "spread": "0.24 eV (18%)"}, "vibrations": "calculated", "desorption": {"log10_prefactor_per_second_at_250_C": 20.2, "log10_rate_constant_per_second": {"r²SCAN+rVV10": [5.7, 8.5, 10.3], "rev-vdW-DF2": [6.5, 9.1, 10.9], "optB88-vdW": [3.9, 7.0, 9.1], "HSE06-D3(BJ)": [5.9, 8.6, 10.4], "ωB97M-V": [6.7, 9.3, 11.0], "spread": [2.8, 2.3]}}}, "fastest_reaction_by_r²SCAN+rVV10_at_250_C": {"equation": "O–H* + SiMe₂(NMe₂)₂ → O–SiMe₂(NMe₂)* + HNMe₂", "sort": "exchange of its NMe₂ with the face's O–H", "lengths_at_its_top_Å": {"O–H, parting": 1.95, "H–N, forming": 1.02, "Si–O, forming": 2.2}, "desorption_barrier_of_the_by_product_eV": {"r²SCAN+rVV10": 0.41, "rev-vdW-DF2": 0.37, "optB88-vdW": 0.54, "HSE06-D3(BJ)": 0.41, "ωB97M-V": 0.45, "spread": "0.17 eV (41%)"}, "vibrations": "calculated", "log10_prefactor_per_second_at_250_C": 11.3}}}, "inhibitor_layers": {"TiN(100)": {"form": "a layer of SiC₄H₁₂N and C₂H₆N from SiMe₂(NMe₂)₂, held by Si–N and N–Ti bonds (SiMe₂(NMe₂)₂ → SiC₄H₁₂N* + C₂H₆N*)", "molecules_in_the_cell": 2, "height_Å": 4.0, "bonds_to_the_face_of_its_largest_fragment": {"Si–N": {"for_each_molecule": 1.0, "mean_Å": 1.73}, "N–Ti": {"for_each_molecule": 1.0, "mean_Å": 2.36}}, "share_of_the_face_hidden_from_above": 0.72, "widest_opening_from_above_Å": 2.9, "widest_opening_with_one_missing_Å": 9.0, "energy_of_adding_the_first_eV": {"r²SCAN+rVV10": -1.53, "rev-vdW-DF2": -1.19, "optB88-vdW": -1.41, "spread": "0.34 eV (22%)"}, "loss_by_heat": {"equation": "C₄H₁₂NSi* → CH₃* + C₃H₉NSi*", "doubts": ["Only the scission of one of each molecule's Si–C bonds was searched. Its other bonds may part far sooner.", "Some of these results are doubtful; see the notes after them."], "reaction_energy_eV": {"r²SCAN+rVV10": 1.44, "rev-vdW-DF2": 1.49, "optB88-vdW": 1.44, "spread": "0.05 eV (3%)"}, "vibrations": "calculated and estimated", "log10_rate_of_crossing_its_top_per_molecule_per_second": {"r²SCAN+rVV10": [-7.1, -3.3, -0.7], "rev-vdW-DF2": [-7.4, -3.5, -0.9], "optB88-vdW": [-7.6, -3.6, -1.0], "spread": [0.5, 0.3, 0.3]}, "notes_on_the_results": {"doubts": ["By r²SCAN+rVV10 at 250 °C its product mostly falls back, so its rate of crossing is an upper limit on its decomposing by this path.", "In C₄H₁₂NSi* → CH₃* + C₃H₉NSi* nothing was followed to the gas. Its products lie where the path ended, which may be far above their lowest places. So the molecule may decompose nearly as fast as it crosses that top."]}}, "loss_by_H₂": {"equation": "C₄H₁₂NSi* + H₂ → C₄H₁₃NSi + H*", "reaction_energy_with_the_by_product_in_the_gas_eV": {"r²SCAN+rVV10": 2.09, "rev-vdW-DF2": 1.86, "optB88-vdW": 2.05, "spread": "0.23 eV (11%)"}, "vibrations": "calculated", "log10_rate_per_molecule_per_second": {"r²SCAN+rVV10": [-24.6, -19.1, -15.4], "rev-vdW-DF2": [-23.7, -18.4, -14.8], "optB88-vdW": [-23.7, -18.4, -14.8], "spread": [0.9, 0.7, 0.6]}, "notes_on_the_results": {"doubts": ["Bonds other than its own changed too, and the energies include that."]}}}, "SiO₂": {"form": "a layer of SiC₄H₁₂N from SiMe₂(NMe₂)₂, held by Si–O bonds, in place of some of the face's H (SiMe₂(NMe₂)₂ + H* → SiC₄H₁₂N* + C₂H₇N)", "molecules_in_the_cell": 3, "molecules_per_nm2": 2.1, "height_Å": 3.8, "bonds_to_the_face": {"Si–O": {"for_each_molecule": 1.0, "mean_Å": 1.68}}, "share_of_the_face_hidden_from_above": 0.74, "widest_opening_from_above_Å": 4.0, "widest_opening_with_one_missing_Å": 6.1, "face's_protons_left_in_the_cell": {"O–H": 3}, "energy_of_adding_the_first_eV": {"r²SCAN+rVV10": -1.47, "rev-vdW-DF2": -1.4, "optB88-vdW": -1.56, "HSE06-D3(BJ)": -1.49, "ωB97M-V": -1.41, "spread": "0.16 eV (11%)"}, "loss_by_heat": {"equation": "C₄H₁₂NOSi* + H* → C₄H₁₃NOSi", "doubts": ["Some of these results are doubtful; see the notes after them."], "reaction_energy_with_the_by_product_in_the_gas_eV": {"r²SCAN+rVV10": 2.52, "rev-vdW-DF2": 2.26, "optB88-vdW": 2.59, "HSE06-D3(BJ)": 2.54, "ωB97M-V": 2.56, "spread": "0.33 eV (13%)"}, "vibrations": "calculated", "log10_rate_per_molecule_per_second": {"r²SCAN+rVV10": [-11.2, -6.6, -3.4], "rev-vdW-DF2": [-9.2, -4.9, -2.0], "optB88-vdW": [-10.5, -5.7, -2.6], "HSE06-D3(BJ)": [-10.9, -6.3, -3.2], "ωB97M-V": [-10.9, -6.3, -3.2], "spread": [2.0, 1.7, 1.4]}, "notes_on_the_results": {"doubts": ["Another proposed path, which might be lower, came to nothing in DFT.", "A path with a saddle 0.22 eV lower was passed over, for its poorer product or its other stages.", "The layer is crowded, in that its weakest molecule gains 0.5 eV less than a lone one in r²SCAN+rVV10. Any one molecule's loss can relieve that, so a fast loss may only thin the layer."]}}, "loss_by_H₂": {"equation": "C₄H₁₂NSi* + H₂ → C₄H₁₃NSi + H*", "doubts": ["Some of these results are doubtful; see the notes after them."], "reaction_energy_with_the_by_product_in_the_gas_eV": {"r²SCAN+rVV10": 1.38, "rev-vdW-DF2": 1.21, "optB88-vdW": 1.52, "HSE06-D3(BJ)": 1.34, "ωB97M-V": 1.49, "spread": "0.31 eV (22%)"}, "vibrations": "calculated", "log10_rate_per_molecule_per_second": {"r²SCAN+rVV10": [-27.7, -21.8, -17.7], "rev-vdW-DF2": [-20.7, -16.8], "optB88-vdW": [-27.9, -17.8], "HSE06-D3(BJ)": [-27.3, -21.4, -17.4], "ωB97M-V": [-30.0, -23.6, -19.2]}, "notes_on_the_results": {"doubts": ["The layer is crowded, in that its weakest molecule gains 0.5 eV less than a lone one in r²SCAN+rVV10. Any one molecule's loss can relieve that, so a fast loss may only thin the layer."]}}}}, "precursor_on_a_full_layer": {"TiN(100)": {"note": "These take the layer as given, though r²SCAN+rVV10 doesn't show it to stay at 350 °C.", "cell": "1.78 nm², with 214 atoms in the slab and its layer, 2×2 k-points and a cutoff of 510 eV", "not_searched": ["The clean face's reaction Ru(PhEt)(Et-chd) → Ru(Et-chd)* + PhEt* wasn't searched here."], "whole_molecule": {"shortest_distances_Å": {"its H to the face's Ti": 3.14}, "height_of_its_Ru_above_the_undisturbed_layer's_highest_heavy_atom_Å": 2.7, "bader_charge_of_the_bound_molecule_e": -0.03, "binding_energy_eV": {"r²SCAN+rVV10": -0.82, "rev-vdW-DF2": -0.68, "optB88-vdW": -0.97, "spread": "0.29 eV (35%)"}, "vibrations": "estimated", "desorption": {"log10_prefactor_per_second_at_250_C": 19.1, "log10_rate_constant_per_second": {"r²SCAN+rVV10": [10.7, 12.3, "at once"], "rev-vdW-DF2": [12.3, "at once", "at once"], "optB88-vdW": [8.8, 10.8, 12.1], "spread": [3.5, null, null]}}}}, "SiO₂": {"cell": "1.45 nm², with 152 atoms in the slab and its layer, 1×1 k-points and a cutoff of 540 eV", "doubts": ["Some of these results are doubtful; see the notes after them."], "not_searched": ["The clean face's reaction O–H* + Ru(PhEt)(Et-chd) → O–Ru(Et-chd)(PhEt·H)* wasn't searched here."], "whole_molecule": {"shortest_distances_Å": {"its H to the face's O": 2.32}, "bader_charge_of_the_bound_molecule_e": 0.0, "binding_energy_eV": {"r²SCAN+rVV10": -0.86, "rev-vdW-DF2": -0.79, "optB88-vdW": -1.21, "HSE06-D3(BJ)": -0.93, "spread": "0.42 eV (49%)"}, "vibrations": "estimated", "desorption": {"log10_prefactor_per_second_at_250_C": 19.1, "log10_rate_constant_per_second": {"r²SCAN+rVV10": [10.2, 11.9, 13.0], "rev-vdW-DF2": [11.0, 12.6, "at once"], "optB88-vdW": [6.0, 8.5, 10.2], "HSE06-D3(BJ)": [9.3, 11.2, 12.5], "spread": [5.0, 4.1, null]}}}, "notes_on_the_results": {"doubts": ["D3's coefficients for Ru switch near these structures, by a step of about 0.11 eV for each such atom, so HSE06-D3(BJ)'s values are less sure."]}}}, "precursor_on_a_layer_with_one_molecule_missing": {"TiN(100)": {"note": "These take the layer as given, though r²SCAN+rVV10 doesn't show it to stay at 350 °C.", "cell": "1.78 nm², with 187 atoms in the slab and its layer, 2×2 k-points and a cutoff of 510 eV", "not_searched": ["The clean face's reaction Ru(PhEt)(Et-chd) → Ru(Et-chd)* + PhEt* wasn't searched here."], "whole_molecule": {"shortest_distances_Å": {"its C to the face's Ti": 2.45, "its Ru to the face's N": 2.09}, "height_of_its_Ru_above_the_undisturbed_layer's_highest_heavy_atom_Å": -0.9, "bader_charge_of_the_bound_molecule_e": -0.65, "binding_energy_eV": {"r²SCAN+rVV10": -1.24, "rev-vdW-DF2": -0.98, "optB88-vdW": -1.34, "spread": "0.36 eV (29%)"}, "vibrations": "estimated", "desorption": {"log10_prefactor_per_second_at_250_C": 18.9, "log10_rate_constant_per_second": {"r²SCAN+rVV10": [5.6, 8.2, 9.9], "rev-vdW-DF2": [8.7, 10.7, 12.0], "optB88-vdW": [4.5, 7.2, 9.1], "spread": [4.2, 3.5, 2.9]}}}}, "SiO₂": {"cell": "1.45 nm², with 135 atoms in the slab and its layer, 1×1 k-points and a cutoff of 540 eV", "not_searched": ["The clean face's reaction O–H* + Ru(PhEt)(Et-chd) → O–Ru(Et-chd)(PhEt·H)* wasn't searched here."], "whole_molecule": {"shortest_distances_Å": {"its H to the face's Si": 2.98}, "height_of_its_Ru_above_the_undisturbed_layer's_highest_heavy_atom_Å": 0.3, "bader_charge_of_the_bound_molecule_e": 0.02, "binding_energy_eV": {"r²SCAN+rVV10": -1.04, "rev-vdW-DF2": -0.96, "optB88-vdW": -1.42, "HSE06-D3(BJ)": -1.13, "spread": "0.46 eV (44%)"}, "vibrations": "estimated", "desorption": {"log10_prefactor_per_second_at_250_C": 19.1, "log10_rate_constant_per_second": {"r²SCAN+rVV10": [8.0, 10.1, 11.6], "rev-vdW-DF2": [8.9, 10.9, 12.2], "optB88-vdW": [3.5, 6.5, 8.5], "HSE06-D3(BJ)": [6.9, 9.2, 10.8], "spread": [5.4, 4.4, 3.7]}}}, "fastest_reaction_by_r²SCAN+rVV10_at_250_C": {"equation": "O–H* + Ru(PhEt)(Et-chd) → O–Ru(PhEt)(Et-chd·H)*", "doubts": ["Some of these results are doubtful; see the notes after them."], "sort": "addition of the face's O–H to its Et-chd ligand and its Ru", "lengths_at_its_top_Å": {"O–H, parting": 1.33, "H–C, forming": 1.41, "Ru–O, forming": 2.35}, "reaction_energy_eV": {"r²SCAN+rVV10": -0.11, "rev-vdW-DF2": 0.14, "optB88-vdW": -0.47, "HSE06-D3(BJ)": 0.05, "spread": "0.61 eV (555%)"}, "vibrations": "estimated", "log10_prefactor_per_second_at_250_C": 13.2, "notes_on_the_results": {"doubts": ["By r²SCAN+rVV10 at 250 °C its product mostly falls back, so its rate rests on the assumed further step, and would be higher if that is quicker.", "The search met a form of the layer that lies 0.30 eV below the one that it was given, and its energies count from that."]}}, "other_reactions": [{"doubts": ["Some of these results are doubtful; see the notes after them."], "r²SCAN+rVV10": {"reaction_energy_with_the_by_product_in_the_gas_eV": 2.49}, "notes_on_the_results": {"doubts": ["Its top is a constrained structure, and no saddle.", "Its top is a structure with its bonds held at the far end of the learned potential's path, which was still rising there.", "A bond is held shorter in its top than in its product, which may raise that top.", "Its energy goes on rising from that structure to the products apart, so that isn't its highest energy, though it can be its highest free energy.", "The search met a form of the layer that lies 0.30 eV below the one that it was given, and its energies count from that.", "Other bonds changed too, or an inhibitor was pushed up, and the energies include that."]}}], "notes_on_the_results": {"doubts": ["The search met a form of the layer that lies 0.30 eV below the one that it was given, and its energies count from that."]}}}, "comparison": {"about": "These are calculated steps on ideal slabs, and no forecast of whether or where a film grows, even where the methods agree. A rule that we built on such steps called 22 of 50 published cases of selective deposition rightly (44%), where always saying “no selectivity” gets 25. What follows comes from the same states as the rates above. The precursor's uptake is how often an empty site gains it for at least a second. Where the bound molecule stays that long, every collision is assumed to count, less any that a calculated saddle before that state turns back. Otherwise it's the collisions times the chance of its likeliest reaction that leaves its central atom there. It has a range where a product can fall back or carry that atom off, or where the whole molecule, if it ignored its neighbours, would fill most sites but leaves within a second, as the further step that uses that state up takes a second or no time. Where r²SCAN+rVV10 has a by-product leave within that second, its calculated exit is the further step, and gives no range. By our own criterion the inhibitor stays where a lone molecule takes the layer's form within 100 s at 100 Pa, and then can't return to the gas within a second. A form that loses an H to a metal, or an acidic one to a bare metallic nitride's N or a metal's adsorbed O (whose hop to the metal is assumed), stays instead unless it's over 0.2 eV uphill in free energy, with that H adsorbed or gone as H₂ at 0.1 Pa, and always where we lack the H's energy. The layer is then taken to be complete, unless heat removes one of its molecules, or takes one over the top of a scission on a metal (other than a β hydrogen's), within a second, which may only thin it, and the precursor then has no rate. Nor has it where a form that wouldn't last crosses such a top, or loses one of two fragments other than H, sooner than it returns to the gas. Otherwise, where no form stays the surface is taken to be clean, though a few molecules may still break there, and where only another form does, whose layer wasn't calculated, the precursor has no rate. A layer is full by our own cut-off on what a further molecule gains, and a missing molecule's site is as it was before the inhibitor came. Further bonds, cross-links and reactions of a molecule's leftover ligands are left out, and only a few sorts of loss were searched. A form that has given off a by-product is assumed not to return, though on a hydroxylated oxide it might, by taking a neighbouring OH's proton.", "the_inhibitor's_fate": {"TiN(100)": {"note": "These leave out a possible way of decomposing, which wasn't searched.", "r²SCAN+rVV10": ["stays", "stays", "doesn't stay"], "rev-vdW-DF2": ["reacts too slowly to stay", "doesn't stay", "doesn't stay"], "optB88-vdW": ["stays", "stays", "doesn't stay"]}, "SiO₂": {"r²SCAN+rVV10": ["stays", "stays", "stays"], "rev-vdW-DF2": ["stays", "stays", "stays"], "optB88-vdW": ["stays", "stays", "stays"], "HSE06-D3(BJ)": ["stays", "stays", "stays"], "ωB97M-V": ["stays", "stays", "stays"]}}, "log10_of_the_precursor's_uptake_on_TiN(100)_over_that_on_SiO₂": {"without the inhibitor": {"r²SCAN+rVV10": ["-7.2 to -2.9", "-6.6 to 0.6", "-5.7 to 1.9"], "rev-vdW-DF2": ["-10.2 to -4.1", "-8.2 to -0.4", "-6.7 to 0.4"], "optB88-vdW": ["-4.9 to 0.9", "-5.7 to -1.1", "-5.6 to 0.3"], "spread": [5.3, 2.5, 1.6]}}, "at_250_C": {"the inhibitor": "By r²SCAN+rVV10, on TiN(100) the inhibitor stays, and on SiO₂ it stays. On TiN(100) the layer may decompose far sooner than calculated, by a scission that wasn't searched. On TiN(100) each of its molecules keeps a reactive group on its Si, whose further reactions are left out. On SiO₂ one more molecule would still lower the free energy, by up to 0.5 eV, so a real layer may be denser, and may block better. On SiO₂ each of its molecules keeps a reactive group on its Si, whose further reactions are left out. By rev-vdW-DF2, on TiN(100) it doesn't stay.", "without the inhibitor": "By r²SCAN+rVV10, on TiN(100) the precursor is taken up by reacting (Ru(PhEt)(Et-chd) → Ru(PhEt)* + Et-chd*), at about 10^-3 s⁻¹. On TiN(100) that reaction may have an easier way than the one that is given, so the rate may be too low. On TiN(100) a reaction whose path wasn't found could be faster. On SiO₂ the precursor is taken up by reacting (O–H* + Ru(PhEt)(Et-chd) → O–Ru(PhEt)(Et-chd·H)*), at very roughly 10^-3 s⁻¹, or at very roughly 10^4 s⁻¹ if that product, which can fall back, is used up at once. On SiO₂ the top is approximate, so the rate is rough. On SiO₂ part of that reaction's way has no calculated top, so the rate may be too high. On SiO₂ that reaction may have an easier way than the one that is given, so the rate may be too low. Its calculated uptake is left undecided between the two by r²SCAN+rVV10 and rev-vdW-DF2, but at least tenfold faster on SiO₂ by optB88-vdW."}}, "run_times": {"about": "Measured hours of all the calculations that this pair draws on, most of which other records share. A card is a GPU.", "programs": ["dft", "dft", "PET-MAD-S 1.6.0", "dft-python", "simple-dftd3 1.7"], "r²SCAN+rVV10": {"core_hours": 2283.75, "card_hours": 2.01}, "rev-vdW-DF2": {"core_hours": 158.17}, "optB88-vdW": {"core_hours": 165.18}, "HSE06-D3(BJ)": {"core_hours": 17.36, "card_hours": 0.24}, "ωB97M-V": {"core_hours": 26.1, "card_hours": 0.47}, "searches, and other runs": {"core_hours": 938.49, "card_hours": 0.34}}}